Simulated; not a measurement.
{"formula": "TlBiTeSe", "space_group": "R3m", "property": "refractive index and optical absorption", "method": {"name": "r²SCAN+rVV10 by independent particles, moved to HSE06's gap, without excitons, local fields, phonons or spin–orbit coupling", "program": "dft", "known_error": "In our test on PbTe, whose gap spin–orbit coupling nearly closes, this method falsely made it a solar cell of 28% efficiency."}, "notes": ["If p, d or f levels of Tl, Bi and Te form a band edge, spin–orbit coupling mixes them, which can brighten a weak or forbidden transition, though not one that parity forbids.", "The onsets share the error of HSE06's gap. In our tests on 56 compounds of Tl, Pb or Bi, HSE06 without spin–orbit coupling missed the measured gap by 0.5 eV on average, and was usually too wide.", "The remaining notes are on the crystal's structure and ground state.", "The ground state's two gaps alone don't show whether spin–orbit coupling has inverted the bands.", "Without spin–orbit coupling, the gap in r²SCAN+rVV10 of a compound of Pb, Bi or Po can be far wider than the real one, as it is in PbTe and Bi₂Te₃.", "With spin–orbit coupling a gap in r²SCAN+rVV10 is usually too narrow, unless the bands are inverted, so it needn't be nearer the real one than the gap without."], "caution": "Some of these results are doubtful; see the notes after them.", "values": {"refractive_index_at_long_wavelengths": 4.39, "electronic_permittivity": 19.3, "refractive_index_at_589_nm": 6.31, "refractive_index_at_589_nm_by_polarisation": {"across c": 6.39, "along c": 6.17}, "birefringence_at_long_wavelengths": 0.019, "birefringence_at_589_nm": 0.221, "abbe_number": null, "onset_of_direct_absorption_at_1_per_μm_eV": 1.12, "onset_above_band_gap_eV": 0.47, "onset_of_direct_absorption_at_10_per_μm_eV": 1.63, "direct_absorption_at_589_nm_per_μm": 39, "efficiency_of_an_ideal_solar_cell_0.5_μm_thick_by_direct_absorption_percent": 16.3}, "structure": {"cell": {"a": 4.384, "c": 23.126}, "sites": [["Tl", "3a", 0, 0, 0], ["Bi", "3a", 0, 0, 0.4865], ["Te", "3a", 0, 0, 0.231], ["Se", "3a", 0, 0, 0.7496]], "relaxed_in": "r²SCAN+rVV10", "starting_structure": "a calculated one from the Open Quantum Materials Database"}, "ground_state": {"method": "r²SCAN+rVV10", "program": "dft", "energy_above_hull_meV_per_atom": 4, "magnetic_order": "none"}, "notes_on_the_results": {"notes": ["Spin–orbit coupling takes much of HSE06's gap, so this spectrum, which lacks it, may be far from the real one.", "Every transition is moved up by 0.13 eV, which makes the least direct gap 0.65 eV, as in HSE06. That is also its band gap.", "The transition across r²SCAN+rVV10's least direct gap, at Γ, is weak: its Kane energy 2|p|²/m is 0.99 eV, as a mean over polarisations (0.00 across c and 3.0 along c). The first transition at that point whose mean Kane energy is 1 eV or more lies 0.95 eV higher.", "Direct absorption that is under 1 per μm, but can still matter in a thick piece, begins at the least direct gap of 0.65 eV.", "The polarisations' onsets lie close together: their spread, from where one reaches 1 per μm to where all do, is 0.03 eV.", "Up to 8 eV, the mean ε₂, smoothed by 0.1 eV, has peaks of 52 at 2.6 eV and 4.8 at 7.5 eV.", "Light of 589 nm lies above the direct gap, so the index there is the real part of a complex one, which we haven't tested and which can change fast with the wavelength. The mean index rises by 0.0448 from 656 to 486 nm, for an Abbe number of 118.8, which doesn't count, since the crystal absorbs at or near those wavelengths.", "Sunlight (AM1.5G) offers 61.1 mA/cm² above the band gap of 0.65 eV, of which a film 500 nm thick on a mirror, with no reflection at its front, absorbs 47.8. With only the radiative loss of a perfect absorber with that gap, a film's efficiency would be 16.3%.", "Spin–orbit coupling, which is left out, narrows the least direct gap by 0.52 eV, and may move the onsets by as much. A solar cell's efficiency could be far from this one.", "Spin–orbit coupling may invert these bands, which would make this spectrum's edge false."]}, "run_times": {"this_property": ["HSE06 single point with band energies (4 atoms, 108 k-points, bands at 2 k-points): 19 s on 16 vCPUs (Intel Xeon).", "r²SCAN+rVV10 single point with independent-particle optics (4 atoms, 256 k-points, 53 bands, k·p interpolation between the k-points): 29 s on 4 vCPUs (Intel Xeon).", "r²SCAN+rVV10 single point with independent-particle optics (4 atoms, 256 k-points, 1 k-point for the optics, 8 empty bands): 20 s on 4 vCPUs (Intel Xeon).", "Together these used 8.3 vCPU-minutes."]}}